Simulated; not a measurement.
{"formula": "CuP4Se3Cl", "space_group": "P2_1/c", "property": "band gap under pressure", "method": {"name": "r²SCAN+rVV10, from cells of slightly less and more volume with the shape and atoms relaxed, at 0 K", "program": "dft", "known_error": "In our tests of r²SCAN on nine mostly stiff crystals without moments, the gap's dE/d ln V was on average 1.0 eV from the measured one and its dE/dP 7 meV per GPa, though a soft crystal's error per GPa can be many times that."}, "notes": ["Its molecules, chains or layers are only weakly bound to one another, so the modulus, and any slope per GPa, is rough.", "The remaining notes are on the crystal's structure and ground state.", "r²SCAN binds monovalent Cu in halides too weakly against divalent Cu and the metal, by 0.3 to 0.5 eV for each Cu atom in our tests against measurement. So it makes the real CuCl, CuBr and CuI unstable, and halides with less Cu too stable.", "r²SCAN+rVV10 puts Cu's and Ag's filled d levels too high, so such a compound's gap is typically 0.6 to 1.1 eV too narrow, and can close."], "caution": "Some of these results are doubtful; see the notes after them.", "values": {"gap_slope_with_pressure_meV_per_GPa": -30.8, "gap_slope_with_log_volume_eV": 0.5, "least_direct_gap_slope_with_log_volume_eV": 0.51, "hydrostatic_bulk_modulus_GPa": 16.3}, "structure": {"cell": {"a": 12.327, "b": 11.196, "c": 6.378, "beta": 100.96}, "sites": [["Cu", "4e", 0.0165, 0.1425, 0.24], ["P", "4e", 0.1438, 0.5698, 0.2076], ["P", "4e", 0.1591, 0.0435, 0.431], ["P", "4e", 0.221, 0.6469, 0.9477], ["P", "4e", 0.4091, 0.0355, 0.7761], ["Se", "4e", 0.2829, 0.5178, 0.4732], ["Se", "4e", 0.3068, 0.1604, 0.5394], ["Se", "4e", 0.404, 0.632, 0.0716], ["Cl", "4e", 0.0294, 0.1677, 0.8901]], "relaxed_in": "r²SCAN+rVV10", "starting_structure": "a calculated one from the Materials Project"}, "ground_state": {"method": "r²SCAN+rVV10", "program": "dft", "energy_above_hull_meV_per_atom": 17, "band_gap_eV": 1.67, "magnetic_order": "none"}, "notes_on_the_results": {"notes": ["With 2% less and more volume (steps of 0.02 in ln V), and the shape and atoms relaxed, the pressure changes by +0.36 and −0.30 GPa, which is a bulk modulus of 16.3 GPa. Each 1% of volume changes a by 0.27%, b by 0.34% and c by 0.36%, and the angles too.", "The r²SCAN+rVV10 gap changes by −10 meV when squeezed and by +10 meV when stretched, so dE/d ln V is 0.50 eV and dE/dP is −30.8 meV per GPa.", "The least direct gap changes by −10 meV when squeezed and by +10 meV when stretched, so its dE/d ln V is 0.51 eV and its dE/dP is −30.9 meV per GPa.", "A slope of under 1 eV in the volume is within the method's error, so even its sign is unsure."]}, "run_times": {"this_property": ["r²SCAN+rVV10 relaxation in a fixed cell, 7 runs (36 atoms, 54 k-points): from 25 s (3 steps) to 3.4 min (6 steps) on 16 vCPUs, summing to 10 min.", "r²SCAN+rVV10 single point with band energies, 3 runs (36 atoms, 12 k-points): from 13 s (bands at 25 k-points) to 35 s (bands at 26 k-points) on 16 vCPUs, summing to 72 s.", "Together these used 3.0 vCPU-hours."]}}